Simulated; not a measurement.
{"material": "amorphous Zn₇₃Hf₂₀Ga₇ oxide", "nominal_atomic_percent": {"Ga": 3.13, "Hf": 8.95, "O": 55.26, "Zn": 32.66}, "how_its_cells_were_made": "The learned potential PET-MAD-S 1.6 cooled 6 melts of about 100 atoms (starting temperature 3700 to 4400 K) at 81 to 96 K/ps, with its pressure corrected to DFT's, to 45% of their starting temperature, and then to 300 K in a few ps. VASP, in r²SCAN+rVV10 without spin, then relaxed each glass's atoms and volume at 0 K. Springs kept the hot anions from pairing. So fast a quench leaves more disorder than a real glass has, and the composition may really crystallise or unmix.", "cell": "Number 3 of 6. One cell's values scatter about the glass's.", "atoms_in_the_cell": {"Ga": 4, "Hf": 9, "O": 57, "Zn": 33}, "structure": {"method": "A learned potential's quench, last relaxed in r²SCAN+rVV10 by our DFT code.", "cubic_cell_side_angstrom": 10.96, "positions_angstrom": {"Ga": [[9.26, 4.73, 10.12], [10.83, 2.01, 10.55], [0.09, 1.8, 7.5], [8.59, 7.69, 9.71]], "Hf": [[5.97, 9.84, 4.73], [6.14, 1.87, 5.76], [4.52, 7.84, 2.37], [2.14, 8.69, 4.55], [0.55, 7.72, 9.65], [2.25, 3.07, 5.86], [10.49, 4.97, 6.89], [2.7, 1.64, 9.04], [4.92, 4.58, 4.61]], "O": [[3.15, 8.11, 6.36], [0.66, 2.65, 8.99], [5.02, 6.41, 3.79], [10.41, 3.77, 0.2], [8.19, 1.93, 6.28], [3.9, 10.92, 8.8], [4.71, 7.79, 8.77], [7.45, 4.9, 10.53], [1.8, 1.08, 7.1], [9.84, 6.47, 10.37], [9.07, 3.55, 3.17], [0.17, 6.6, 7.9], [6.4, 8.65, 2.94], [8.16, 10.52, 1.52], [0.32, 5.85, 2.34], [10.15, 0.2, 7.42], [9.81, 8.95, 9.28], [6.17, 2.37, 7.9], [2.92, 4.37, 4.24], [5.55, 10.94, 6.33], [9.01, 1.48, 9.71], [7.15, 7.97, 10.85], [4.45, 9.46, 1.12], [6.28, 7.97, 5.68], [0.89, 9.9, 5.43], [9.19, 4.2, 8.32], [6.73, 3.61, 4.78], [4.25, 2.24, 10.2], [5.29, 3.86, 2.62], [10.54, 1.1, 1.16], [5.01, 4.93, 9.51], [6.23, 10.85, 10.43], [5.08, 5.29, 6.52], [4.88, 6.44, 0.92], [9.84, 0.71, 4.01], [1.54, 10.01, 2.83], [1.6, 8.98, 8.55], [1.76, 1.97, 4.16], [4.34, 2.71, 5.51], [1.93, 6.4, 10.48], [4.09, 9.38, 4.01], [7.78, 5.95, 2.65], [3.04, 3.18, 7.77], [1.53, 0.8, 10.5], [3.91, 1.25, 1.93], [9.42, 5.31, 5.29], [0.99, 7.13, 4.86], [0.56, 8.75, 0.44], [7.3, 9.92, 8.22], [6.88, 2.5, 1.03], [2.45, 3.94, 1.29], [2.61, 7.44, 2.79], [1.52, 4.91, 6.37], [10.88, 3.01, 6.17], [7.78, 7.03, 8.17], [6.32, 0.78, 3.95], [8.08, 9.74, 5.08]], "Zn": [[5.8, 3.36, 10.56], [0.77, 0.38, 4.14], [8.99, 10.62, 8.94], [9.12, 0.27, 5.79], [0.98, 4.93, 0.61], [6.6, 9.54, 1.12], [7.66, 8.56, 6.9], [6.54, 5.85, 8.89], [8.74, 3.42, 5.1], [0.98, 7.56, 1.75], [4.46, 0.46, 0.1], [8.59, 10.4, 3.28], [6.96, 6.29, 0.9], [3.82, 6.45, 10.04], [9.64, 5.48, 3.27], [6.04, 9.02, 9.51], [7.86, 0.99, 0.29], [4.84, 7.16, 6.75], [7.29, 3.94, 2.47], [6.93, 7.01, 4.03], [9.9, 2.04, 2.58], [1.67, 5.69, 3.77], [5.8, 0.42, 8.38], [8.13, 2.54, 8.2], [4.76, 3.89, 7.86], [5.66, 1.85, 2.45], [3.45, 9.2, 8.12], [1.71, 6.82, 6.71], [0.93, 10.18, 7.28], [4.07, 4.77, 1.45], [3.35, 10.52, 2.49], [0.82, 10.56, 0.93], [2.59, 2.6, 2.59]]}}, "density": {"method": "The volume that VASP's r²SCAN+rVV10 gave after the learned potential's quench.", "known_error": "It was 4% from the measured density (root mean square) in 45 oxide glasses and dense films.", "g_per_cm3": 6.25}, "thermal_conductivity": {"method": "Calculated by the harmonic theory of Allen and Feldman, in r²SCAN+rVV10 without spin, by our plane-wave PAW DFT code. That relaxed the cell's atoms again at its volume, to 0.003 eV/Å, and found its force constants by perturbation theory, at 500 eV and Γ. They were interpolated to 4×4×4 wavevectors, with the long-ranged forces of the Born charges. A mode's diffusivity sums its couplings to the others by the heat flux, and we gave that sum's delta function a Gaussian's standard deviation of 0.9 meV, which is four spacings of the lower half of the modes. The modes have Bose–Einstein statistics, and the structure is frozen at every temperature. Anharmonicity, the long free paths of sound waves, any electrons' heat and a film's interfaces are left out.", "known_error": "It usually reads low, and it failed its check on films. For about 55 bulk oxide glasses at room temperature, it gave a median 0.8 of the measured value, and 0.65 to 1.1 for eight in ten. About a quarter of those were measured as diffusivities, which we multiplied by our own heat capacities. For 19 oxide and nitride films the median was 0.8 too, but that range was 0.5 to 1.6, and it predicted the changes between one laboratory's films no better than assuming none. In–Zn and In–Ga–Zn oxides read 0.45 to 0.75, and no oxide of Hf or Zr could be checked. Other temperatures are nearly unchecked, and the cold values can be much lower still, as Si₃N₄'s was at 100 K.", "at_300_k_w_per_m_k": 0.717, "along_x_y_and_z_at_300_k_w_per_m_k": [0.68, 0.762, 0.71], "by_temperature_w_per_m_k": {"100 K": 0.42, "150 K": 0.54, "200 K": 0.622, "250 K": 0.678, "300 K": 0.717, "400 K": 0.765, "500 K": 0.791, "600 K": 0.806}}, "dielectric_response": {"method": "Perturbation theory in r²SCAN+rVV10 by our DFT code, on a shifted 2×2×2 mesh, with the ions' part from the harmonic modes at Γ. One soft mode can dominate that part in a cell.", "known_error": "These weren't themselves checked against measurements. In 356 oxide cells both constants were a median 2% above those of a method in VASP, whose static constant erred by about 25% against measured oxides. That one was 1.6 to 1.8 times too high for five of nine films with much La or Zr, and only 0.4 to 0.6 of the four highest measured constants, those of Nb₂O₅, SrTa₂O₆, LaLuO₃ and a bismuth borate.", "electronic_dielectric_constant": 3.96, "static_dielectric_constant": 15.5, "mean_born_charges_e": {"Ga": 2.78, "Hf": 4.76, "O": -2.15, "Zn": 2.08}}, "run_times": ["r²SCAN+rVV10 relaxation, perturbation theory with a field and Allen–Feldman sums in our DFT code (103 atoms): 821 s on 16 vCPUs (AMD EPYC)."]}